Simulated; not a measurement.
{"formula": "CaPtF6", "space_group": "P-31c", "property": "band gap", "method": {"name": "HSE06, without phonons or spin–orbit coupling, but for the values that name the coupling", "program": "dft", "known_error": "We have no test on such crystals, and in our tests on nine compounds of Pd, Pt or Ir without moments, none an oxide, fluoride or chloride, HSE06 missed the measured gap by 0.3 eV on average, either way."}, "notes": ["If this gap lies between the filled and the empty d levels of Pt, excitations within that shell can absorb light far below it.", "The change that spin–orbit coupling makes to the gap is from HSE06 made self-consistent with it."], "structure": {"cell": {"a": 5.175, "c": 9.996}, "sites": [["Ca", "2c", "1/3", "2/3", 0.25], ["Pt", "2b", 0, 0, 0], ["F", "12i", -0.0024, 0.3013, 0.1148]], "relaxed_in": "r²SCAN", "starting_structure": "a calculated one from the Alexandria database"}, "values": {"band_gap_eV": 4.86, "gap_type": "direct", "valence_top_at": "M", "conduction_bottom_at": "M", "least_direct_gap_eV": 4.86, "band_gap_with_spin_orbit_eV": 4.71, "least_direct_gap_with_spin_orbit_eV": 4.71}, "ground_state": {"method": "r²SCAN", "program": "dft", "energy_above_hull_meV_per_atom": 0, "band_gap_eV": 3.16, "band_gap_with_spin_orbit_eV": 2.99, "magnetic_order": "none"}, "run_times": {"this_property": ["HSE06 single point (16 atoms, 32 k-points): 14 s on 16 vCPUs (AMD EPYC).", "HSE06 single point with band energies (16 atoms, 32 k-points, bands at 1 k-point): 23 s on 16 vCPUs (AMD EPYC).", "HSE06+SOC single point with band energies (16 atoms, 32 k-points, bands at 1 k-point): 1.8 min on 32 vCPUs (AMD EPYC).", "Together these used 68 vCPU-minutes."]}}